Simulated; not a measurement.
{"formula": "MgHf12In3", "space_group": "P4/mmm", "property": "relaxed structure and formation energy", "method": {"name": "r²SCAN", "program": "dft", "known_error": "On alloys and other crystals with few anions or none in our tests, it missed measured formation enthalpies by 0.05 eV per atom and volumes by 1.5% on average. Its competing phases and elements may have used any of our builds. Put on one zero, their energies agreed within 0.13 meV per atom in nine of ten, but about one magnetic run in fifty ended in another state."}, "notes": ["A learned potential took the relaxation's first steps, and DFT finished it. No distortion of lower symmetry was looked for, except any that an order of spins or orbitals brings, so the crystal may be unstable against one.", "The values with spin–orbit coupling rest on a further run, with no atom moved. All the others leave it out.", "The hull is built from a list of measured and predicted phases of these elements, in the same method. Most of those were relaxed by a learned potential and then loosely by DFT, which in a few left the potential's cell as it was.", "In our tests the cohesive energies of 22 transition metals missed by 0.4 eV per atom on average, and a compound carries its elements' errors in proportion.", "The states at the Fermi level are averaged over about 0.1 eV.", "A label such as Hf1 counts that element's sites, in the structure's order.", "The formation energy is relative to hcp Mg, hcp Hf and tetragonal In.", "Our list of phases has no other structure of this formula, so none was compared."], "values": {"formation_energy_eV_per_atom": -0.113, "energy_above_hull_meV_per_atom": 27, "cohesive_energy_eV_per_atom": 5.44, "band_gap_eV": 0.0, "states_at_fermi_level_per_eV_per_atom": 0.85, "unenhanced_sommerfeld_coefficient_mJ_per_K2_per_mol_of_atoms": 1.99, "density_g_per_cm3": 12.11, "volume_Å3_per_atom": 21.52, "magnetic_order": "none", "formation_energy_with_spin_orbit_eV_per_atom": -0.11, "band_gap_with_spin_orbit_eV": 0.0, "states_at_fermi_level_with_spin_orbit_per_eV_per_atom": 0.86, "dimensions_of_bonding": 3, "is_polar": false, "nearest_neighbours_Å": {"Hf–Hf": 3.11, "Hf–In": 3.12, "Mg–Hf": 3.12}, "neighbours": {"Mg": "12 Hf at 3.12 Å [cuboctahedron]", "Hf1": "4 Mg at 3.12 Å and 8 Hf at 3.12 Å [cuboctahedron]", "Hf2, Hf3 and Hf5": "8 Hf at 3.11 to 3.13 Å and 4 In at 3.12 to 3.13 Å [cuboctahedron]", "Hf4": "2 In at 3.12 Å, 8 Hf (6 at 3.12 and 2 at 3.13 Å) and 2 Mg at 3.12 Å [cuboctahedron]", "In1 and In2": "12 Hf at 3.12 to 3.13 Å [cuboctahedron]"}, "lowest_mixture_of_other_formulas": [{"formula": "Hf3In", "space_group": "I4/mmm", "share_of_atoms": 0.75, "formation_energy_eV_per_atom": -0.185, "structure_is_by_analogy": true}, {"formula": "MgHf", "space_group": "P4/nmm", "share_of_atoms": 0.125, "formation_energy_eV_per_atom": -0.007, "structure_is_from": "Alexandria"}, {"formula": "Hf", "share_of_atoms": 0.125}], "energy_above_that_mixture_meV_per_atom": 27}, "structure": {"cell": {"a": 4.415, "c": 17.668}, "sites": [["Mg", "1a", 0, 0, 0], ["Hf", "1c", 0.5, 0.5, 0], ["Hf", "1d", 0.5, 0.5, 0.5], ["Hf", "2h", 0.5, 0.5, 0.2509], ["Hf", "4i", 0, 0.5, 0.125], ["Hf", "4i", 0, 0.5, 0.3751], ["In", "1b", 0, 0, 0.5], ["In", "2g", 0, 0, 0.2496]], "relaxed_in": "r²SCAN", "before_relaxation": {"source": "a calculated one from the Alexandria database", "space_group": "P4/mmm", "cell": {"a": 4.43, "c": 17.712}, "sites": [["Mg", "1a", 0, 0, 0], ["Hf", "1c", 0.5, 0.5, 0], ["Hf", "1d", 0.5, 0.5, 0.5], ["Hf", "2h", 0.5, 0.5, 0.2507], ["Hf", "4i", 0, 0.5, 0.1247], ["Hf", "4i", 0, 0.5, 0.375], ["In", "1b", 0, 0, 0.5], ["In", "2g", 0, 0, 0.2494]]}}, "notes_on_the_results": {"notes": ["No lower state came from starting with parallel or opposed spins."]}, "run_times": {"relaxation_and_ground_state": ["The learned potential PET-MAD, first guess at the structure, which DFT may not use (16 atoms): 8 s on 4 vCPUs (AMD EPYC).", "r²SCAN single point, 19 runs (16 atoms): from 25 s (98 k-points, light settings) to 90 s (98 k-points, spin-polarised, light settings) on 4 vCPUs (Intel Xeon), summing to 18 min.", "r²SCAN single point (16 atoms, 676 k-points): 41 s on 16 vCPUs (Intel Xeon).", "r²SCAN relaxation (16 atoms, 144 k-points, 4 steps): 31 s on 16 vCPUs (Intel Xeon).", "r²SCAN single point with band energies (16 atoms, 243 k-points, bands at 100 k-points): 44 s on 16 vCPUs (Intel Xeon).", "r²SCAN single point with density of states (16 atoms, 50 k-points, 400-point k-mesh for the density of states): 19 s on 16 vCPUs (Intel Xeon).", "r²SCAN+SOC single point with density of states (16 atoms, 50 k-points, 400-point k-mesh for the density of states): 83 s on 16 vCPUs (Intel Xeon).", "Together these used 2.2 vCPU-hours."]}}